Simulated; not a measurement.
{"material": "amorphous Hf₂Nd₂O₇ on 4H-SiC", "family": "amorphous insulators on GaN and silicon carbide", "design": {"channel": "4H-SiC", "host": "Nd", "guest": "Hf", "share": 0.5, "nitrogen": 0}, "what": "one cell of amorphous Hf₂Nd₂O₇", "formula": "Hf18Nd18O63", "method": "Quenched from the melt with the learned potential PET-MAD, which also gave the vibrations, and relaxed with its cell in r²SCAN (our DFT code). The gap with vibrations is from one snapshot, so its difference from the gap at rest is noisy. A gap is at Γ. It passes over one filled level for every 20 anions, and up to as many empty ones that are spread over fewer than ten atoms. The optical permittivity is from r²SCAN in VASP.", "check_against_measurements": {"summary": "Barriers for holes were compared with 18 photoemission values from three groups, mostly of simple oxides on GaN. A change of insulator within one group's values was 0.63 eV off, against 1.03 eV for predicting no change, but among the metal oxides alone it was hardly better than predicting no change. Barriers for electrons failed the same check (1.6 eV off, no better than no change), and oxynitrides, the interface's own dipole and the other properties are unchecked.", "properties": {"barrier for holes": {"bar": "missed, with an error in a change of 0.63 eV, where 0.5 was allowed and predicting no change gives 1.03", "least_change_taken_as_resolved": "0.65 eV"}}, "failed": {"barrier for electrons": "an error in a change of 1.63 eV, against a bar of 0.50 and 1.60 for predicting no change"}}, "known_limit": "Against 12 measured cases on GaN and SiC, ten of this method's conduction edges were within about 0.8 eV, as often high as low. MgO's was about 3 eV too low, and that of an oxide of Al and Ti 1.5 eV too high. So a change in the barrier for electrons between insulators was no better than predicting none. Where our DFT code holds a lanthanide's 4f shell in the core, it uses pslibrary's PAW files with an added f projector. That projector was set by agreement with VASP, so a repeat in VASP isn't wholly independent.", "caveats": ["The learned potential treated Nd as La. DFT has Nd with its 4f shell in the core, so the edges leave out any 4f levels.", "By our own rule, a cell is partly crystallised if its cations' strongest Bragg peak is over half a perfect crystal's. Glassy ones have 0.15 to 0.4 of it, and some lie between.", "The hybrid's gaps of these glasses can miss those of real films by about 2 eV either way. Silica's is 9.9 eV against a measured 8.9 (Afanas'ev and Stesmans, 2000), and MgO's barriers on GaN are 2.3 eV for holes and 0.1 for electrons, against a measured 1.2 and 2.8 (Supardan and colleagues, 2019)."], "quench_ps": 13.8, "partly_crystallised": false, "density_g_cm3": 7.946, "optical_permittivity_zz": 4.144, "gap_ev": {"r2scan": 4.203, "hse06": 5.218, "dielectric_dependent_pbe0": 5.888, "dielectric_dependent_pbe0_with_vibrations": 5.673}, "cations": {"Hf": {"anions_around": 6.111, "median_bond_angstrom": 2.094}, "Nd": {"anions_around": 7.222, "median_bond_angstrom": 2.441}}, "largest_force_left_ev_angstrom": 0.059, "structure_from_learned_potential": {"lattice_angstrom": [[11.385, 0.0, 0.0], [0.0, 11.385, 0.0], [0.0, 0.0, 11.385]], "sites_fractional": [["Nd", 0.0842, 0.5233, 0.7982], ["Nd", 0.1801, 0.9975, 0.2252], ["O", 0.2304, 0.1698, 0.7052], ["Hf", 0.6737, 0.1006, 0.5308], ["Hf", 0.6244, 0.3843, 0.4894], ["O", 0.963, 0.906, 0.1668], ["Nd", 0.6043, 0.7643, 0.4505], ["Hf", 0.957, 0.9931, 0.52], ["O", 0.3828, 0.931, 0.1389], ["O", 0.0027, 0.7913, 0.9586], ["Nd", 0.2121, 0.7573, 0.4481], ["O", 0.7294, 0.0184, 0.1808], ["O", 0.4094, 0.3625, 0.3204], ["Hf", 0.0032, 0.9702, 0.9792], ["O", 0.8203, 0.7109, 0.1259], ["O", 0.5833, 0.7703, 0.1904], ["O", 0.0081, 0.4722, 0.4166], ["Nd", 0.3513, 0.6501, 0.7041], ["O", 0.0035, 0.1467, 0.5877], ["O", 0.8368, 0.9777, 0.9132], ["Hf", 0.3846, 0.015, 0.982], ["Nd", 0.6584, 0.6208, 0.7604], ["O", 0.0572, 0.0697, 0.8443], ["O", 0.5563, 0.0445, 0.9857], ["O", 0.98, 0.8896, 0.6735], ["O", 0.8153, 0.1134, 0.4187], ["O", 0.1975, 0.7095, 0.8251], ["O", 0.5718, 0.9516, 0.513], ["Hf", 0.0592, 0.216, 0.7432], ["O", 0.9895, 0.3901, 0.6507], ["Nd", 0.3648, 0.2146, 0.4645], ["O", 0.7939, 0.0158, 0.6387], ["Hf", 0.4027, 0.5313, 0.3619], ["O", 0.3288, 0.1751, 0.9848], ["Hf", 0.8873, 0.0556, 0.2512], ["Nd", 0.975, 0.2713, 0.418], ["Nd", 0.3028, 0.3055, 0.1494], ["Nd", 0.0696, 0.54, 0.2222], ["O", 0.4012, 0.7355, 0.3569], ["Hf", 0.179, 0.7452, 0.997], ["O", 0.3812, 0.9534, 0.818], ["O", 0.7745, 0.747, 0.6275], ["Nd", 0.6752, 0.5646, 0.2167], ["Nd", 0.9668, 0.2828, 0.0378], ["Hf", 0.8193, 0.3698, 0.7094], ["Nd", 0.6775, 0.8799, 0.0385], ["O", 0.8845, 0.2382, 0.8095], ["O", 0.7377, 0.4944, 0.598], ["O", 0.86, 0.9051, 0.3892], ["O", 0.6394, 0.905, 0.7959], ["O", 0.3255, 0.5782, 0.5192], ["O", 0.2122, 0.7493, 0.1794], ["O", 0.792, 0.741, 0.8731], ["O", 0.3699, 0.7026, 0.0057], ["O", 0.7347, 0.2679, 0.5895], ["O", 0.238, 0.453, 0.6926], ["Nd", 0.6576, 0.2245, 0.2145], ["Hf", 0.1719, 0.4733, 0.5166], ["O", 0.5683, 0.5536, 0.421], ["O", 0.1823, 0.3066, 0.4722], ["Nd", 0.9035, 0.6177, 0.5228], ["O", 0.1249, 0.9263, 0.5026], ["O", 0.5658, 0.3942, 0.0777], ["O", 0.4686, 0.3636, 0.563], ["O", 0.6679, 0.3599, 0.8127], ["O", 0.7498, 0.2478, 0.0182], ["O", 0.7043, 0.3886, 0.3266], ["O", 0.8561, 0.5081, 0.8424], ["O", 0.8453, 0.48, 0.0768], ["O", 0.5337, 0.7424, 0.6508], ["O", 0.4421, 0.5729, 0.1875], ["O", 0.3282, 0.4297, 0.9813], ["O", 0.7772, 0.6745, 0.3618], ["O", 0.034, 0.0749, 0.3548], ["O", 0.0981, 0.626, 0.5909], ["O", 0.2967, 0.1413, 0.2753], ["O", 0.3356, 0.853, 0.6127], ["Hf", 0.5016, 0.9248, 0.6852], ["Hf", 0.7077, 0.4121, 0.9741], ["O", 0.471, 0.5383, 0.8217], ["O", 0.64, 0.5864, 0.9828], ["O", 0.0656, 0.5906, 0.0097], ["O", 0.1148, 0.331, 0.869], ["Hf", 0.8187, 0.872, 0.7451], ["O", 0.5799, 0.2058, 0.4199], ["Hf", 0.8932, 0.7827, 0.2752], ["Hf", 0.4048, 0.76, 0.1814], ["Nd", 0.693, 0.1291, 0.8419], ["Hf", 0.8882, 0.6404, 0.9808], ["O", 0.1891, 0.9258, 0.9943], ["O", 0.1056, 0.3516, 0.1714], ["O", 0.0262, 0.0985, 0.1019], ["O", 0.0236, 0.7082, 0.3532], ["Hf", 0.4572, 0.5426, 0.9998], ["O", 0.2214, 0.5332, 0.3431], ["O", 0.8713, 0.2289, 0.2241], ["Nd", 0.1869, 0.9474, 0.7139], ["Nd", 0.3402, 0.3135, 0.8055], ["O", 0.5549, 0.1027, 0.6802]]}, "structure_after_r2scan": {"lattice_angstrom": [[11.004, -0.355, 0.007], [-0.355, 11.79, -0.099], [0.007, -0.099, 10.992]], "sites_fractional": [["Nd", 0.1193, 0.4895, 0.8702], ["Nd", 0.1718, 0.9898, 0.2475], ["O", 0.2489, 0.1848, 0.6788], ["Hf", 0.6604, 0.1001, 0.5268], ["Hf", 0.6308, 0.386, 0.4859], ["O", 0.9659, 0.911, 0.169], ["Nd", 0.6165, 0.7627, 0.4481], ["Hf", 0.9467, 0.9948, 0.5119], ["O", 0.4432, 0.9106, 0.1028], ["O", 0.0093, 0.7979, 0.9545], ["Nd", 0.214, 0.7505, 0.4378], ["O", 0.7117, 0.0302, 0.1817], ["O", 0.3938, 0.3679, 0.3092], ["Hf", 0.0136, 0.9722, 0.9762], ["O", 0.8126, 0.71, 0.121], ["O", 0.6038, 0.7764, 0.2198], ["O", 0.9813, 0.4681, 0.4396], ["Nd", 0.3344, 0.654, 0.7014], ["O", 0.0124, 0.1367, 0.5926], ["O", 0.8395, 0.9746, 0.9129], ["Hf", 0.3848, 0.0293, 0.9777], ["Nd", 0.6544, 0.615, 0.7473], ["O", 0.0758, 0.0622, 0.833], ["O", 0.564, 0.067, 0.9826], ["O", 0.9816, 0.8878, 0.6564], ["O", 0.8135, 0.1, 0.4235], ["O", 0.1977, 0.6806, 0.8535], ["O", 0.5671, 0.9453, 0.5096], ["Hf", 0.0761, 0.217, 0.7478], ["O", 0.0139, 0.3767, 0.6609], ["Nd", 0.3462, 0.2266, 0.4472], ["O", 0.7901, 0.0145, 0.6402], ["Hf", 0.393, 0.5308, 0.3611], ["O", 0.3525, 0.1905, 0.9619], ["Hf", 0.8795, 0.0577, 0.245], ["Nd", 0.9569, 0.2657, 0.4337], ["Nd", 0.2894, 0.3011, 0.1249], ["Nd", 0.0347, 0.5195, 0.2405], ["O", 0.4112, 0.723, 0.3722], ["Hf", 0.1821, 0.7554, 0.0142], ["O", 0.371, 0.9648, 0.8118], ["O", 0.7638, 0.7513, 0.6157], ["Nd", 0.672, 0.5606, 0.2185], ["Nd", 0.9498, 0.2728, 0.0428], ["Hf", 0.8333, 0.3722, 0.7116], ["Nd", 0.6519, 0.8966, 0.0437], ["O", 0.8876, 0.239, 0.8106], ["O", 0.7508, 0.4949, 0.6021], ["O", 0.8402, 0.8972, 0.3849], ["O", 0.6341, 0.9053, 0.8056], ["O", 0.3316, 0.5457, 0.5311], ["O", 0.2338, 0.7912, 0.2082], ["O", 0.7965, 0.7333, 0.855], ["O", 0.3683, 0.6971, 0.019], ["O", 0.7562, 0.2746, 0.5703], ["O", 0.2379, 0.4452, 0.7115], ["Nd", 0.6399, 0.2173, 0.2034], ["Hf", 0.1558, 0.4682, 0.538], ["O", 0.5688, 0.545, 0.4273], ["O", 0.1692, 0.3173, 0.4572], ["Nd", 0.9105, 0.6344, 0.5313], ["O", 0.1357, 0.934, 0.466], ["O", 0.5435, 0.3955, 0.0641], ["O", 0.4764, 0.3451, 0.5782], ["O", 0.664, 0.3592, 0.8025], ["O", 0.7374, 0.2552, 0.0159], ["O", 0.6934, 0.3848, 0.3148], ["O", 0.8764, 0.5038, 0.8465], ["O", 0.8403, 0.4819, 0.086], ["O", 0.5257, 0.7423, 0.6579], ["O", 0.4562, 0.5809, 0.1873], ["O", 0.3066, 0.4435, 0.9731], ["O", 0.7837, 0.6621, 0.3644], ["O", 0.0278, 0.0856, 0.3551], ["O", 0.1147, 0.634, 0.5891], ["O", 0.3091, 0.1369, 0.2488], ["O", 0.3246, 0.8433, 0.6135], ["Hf", 0.4974, 0.9161, 0.6832], ["Hf", 0.7001, 0.4123, 0.9722], ["O", 0.4643, 0.5401, 0.8107], ["O", 0.6446, 0.5816, 0.9741], ["O", 0.0637, 0.6143, 0.0495], ["O", 0.114, 0.2998, 0.9047], ["Hf", 0.8151, 0.8732, 0.7435], ["O", 0.5696, 0.1987, 0.4141], ["Hf", 0.8901, 0.781, 0.2708], ["Hf", 0.4208, 0.7607, 0.1905], ["Nd", 0.7028, 0.1214, 0.8376], ["Hf", 0.8876, 0.6472, 0.9758], ["O", 0.2002, 0.9382, 0.0186], ["O", 0.0982, 0.3602, 0.1624], ["O", 0.0125, 0.102, 0.0985], ["O", 0.0206, 0.7081, 0.3493], ["Hf", 0.4518, 0.546, 0.9963], ["O", 0.2091, 0.5508, 0.3439], ["O", 0.8593, 0.2266, 0.2345], ["Nd", 0.191, 0.9757, 0.6758], ["Nd", 0.3871, 0.3264, 0.7747], ["O", 0.5576, 0.0989, 0.6833]]}, "run_times": ["r²SCAN and HSE06 on the channel's crystal in our DFT code (8 atoms): 8 s on 16 vCPUs (Intel Xeon).", "melt, quench and vibrations of the glass with PET-MAD, 6 runs (99 atoms): 936 to 2,551 s each on 4 vCPUs (AMD EPYC, Intel Xeon).", "r²SCAN relaxation of the glass in our DFT code, 6 runs (99 atoms): 188 to 785 s each on 16 vCPUs (AMD EPYC, Intel Xeon).", "levels of the glass in our DFT code, once with HSE06 and twice with dielectric-dependent PBE0, 6 runs (99 atoms): 411 to 823 s each on 16 vCPUs (AMD EPYC, Intel Xeon).", "melt and quench of the insulator on the channel with PET-MAD, 10 runs (268 atoms): 1,290 to 2,405 s each on 16 vCPUs (AMD EPYC).", "r²SCAN relaxation of the stack in our DFT code, 10 runs (364 atoms): 266 to 1,023 s each on 16 vCPUs (AMD EPYC, Intel Xeon)."]}